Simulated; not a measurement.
{"formula": "BaS", "space_group": "Fm-3m", "property": "the thermal expansion, the Grüneisen parameter, and the volume and bulk modulus when warm", "method": {"name": "quasi-harmonic phonons, starting from the crystal as relaxed in r²SCAN+rVV10", "program": "The DFT code; the learned potential PET-OMAD; the learned potential PET-MAD; the learned potential PET-OMat", "settings": {"functional": "PBEsol", "axes": false}, "run_in": "PBEsol", "by_quantity": ["bulk modulus: PBEsol, Reuss's bound at 300 K, on the crystal relaxed again in that", "Grüneisen parameter, linear thermal expansion: PBEsol, quasi-harmonic to first order, at 300 K, on the crystal relaxed again in that", "heat capacity: PBEsol, quasi-harmonic to first order, at constant pressure, with the electrons' part, if any, at 300 K, on the crystal relaxed again in that", "mean linear thermal expansion: PBEsol, quasi-harmonic to first order, on the crystal relaxed again in that"], "in_general": "Phonons at a few wavevectors are calculated with the crystal pulled and pushed, after relaxing it in the chosen functional. Grüneisen's relation gives the expansion, at the volume of 0 K. Further anharmonicity and magnetic disorder are left out. For 50 simple crystals at 300 K, PBEsol and r²SCAN were typically 5–10% off measurement, and one time in ten a quarter off (Adachi, 2009; Corruccini and Gniewek, 1961; others). The DFT code gives the forces and stresses. Our own scripts take the compliance and the phonons by finite differences, and sum over the modes. Learned potentials, on structures that they relaxed, usually guide the choice of wavevectors and swelling.", "caveats": ["Learned potentials only chose its wavevectors and screened its stability.", "Here the full approximation takes each frequency as a straight line in the strain. In our test on seven cubic crystals, a fifth to a third of its rise over the first-order value came from that simplification.", "This first-order formula was chosen here over the full quasi-harmonic one because it matched measured expansions better, and this crystal may have been among those compared."]}, "caution": "Some of these results are doubtful; see the notes after them.", "structure": {"cell": {"a": 6.392}, "sites": [["Ba", "4a", 0, 0, 0], ["S", "4b", 0.5, 0.5, 0.5]], "relaxed_in": "r²SCAN+rVV10", "starting_structure": "a measured one from the Crystallography Open Database"}, "values": {"mean_linear_thermal_expansion_at_300_K_by_PBEsol_in_10⁻⁶/K": 12.8, "mean_linear_thermal_expansion_from_300_to_1000_K_by_PBEsol_in_10⁻⁶/K": 13.2, "mean_Grüneisen_parameter_at_300_K_by_PBEsol": 1.41, "thermal_pressure_coefficient_at_300_K_by_PBEsol_in_MPa/K": 1.76, "Reuss_bulk_modulus_at_300_K_by_PBEsol_in_GPa": "44.3 (and 46.5 at 0 K without vibrations)", "heat_capacity_at_constant_pressure_at_300_K_by_PBEsol_in_J/(K·mol_of_atoms)": 24.4, "volume_at_300_K_with_vibrations_by_PBEsol_in_Å³_per_atom": "32.15 (and 31.75 without them)", "mean_linear_thermal_expansion_at_300_K_in_the_full_quasi-harmonic_approximation_by_PBEsol_in_10⁻⁶/K": 13.8, "share_of_the_positive_part_of_the_expansion_at_300_K_that_modes_with_a_negative_Grüneisen_parameter_cancel_by_PBEsol_in_%": 3}, "notes_on_the_results": {"notes": ["Thermal expansion, quasi-harmonic to first order, in the DFT code with PBEsol, after relaxing the crystal again in that method, to 31.75 Å³ per atom. The phonons are frozen waves at 5 special wavevectors, in supercells of up to 8 atoms, with the crystal pulled and pushed by up to 0.8%. The wavevectors were chosen by the learned potentials PET-OMAD and PET-MAD, which give 14.5 and 12.2 × 10⁻⁶/K for the mean coefficient, on structures that the potentials relaxed and DFT didn't. In our tests such a set typically missed a denser one's mean coefficient by 1%, and one time in ten by 4%.", "At 300 K the mean linear coefficient is 12.8 × 10⁻⁶/K. The mean coefficient is 9.6 at 100 K, 12.2 at 200 K, 13.1 at 400 K, 13.2 at 500 K, 13.3 at 700 K, 13.3 at 1000 K and 13.3 at 1300 K, and averages 13.2 from 300 to 1000 K. The modes and the stiffness are kept as at 0 K, so a real crystal's coefficient usually rises further when hot.", "At 300 K the coefficient is the mean Grüneisen parameter, 1.41, times the heat capacity, 1.25 J/(K cm³), over three times the bulk modulus, 45.8 GPa by Reuss's bound, all at the volume that zero-point motion gives at 0 K. The first two multiply to the thermal pressure coefficient, by which the pressure rises at fixed volume: 1.76 MPa/K. The full quasi-harmonic approximation, which lets the crystal soften as it swells, gives 13.8 × 10⁻⁶/K, and in insulators tends to overshoot. Here the full approximation takes each frequency as a straight line in the strain. In our test on seven cubic crystals, a fifth to a third of its rise over the first-order value came from that simplification.", "The lower half of the modes, at 81 cm⁻¹ on average and with 94% of their kinetic energy on Ba, have a Grüneisen parameter of 1.08, and add 5.1 × 10⁻⁶/K to the mean coefficient. For the upper half (176 cm⁻¹, 94% on S) those are 1.75 and 7.8. In our test, a finer set of wavevectors typically moved such a parameter by under 0.1, but by up to 0.4, and a frequency by up to 6%. Modes with a negative Grüneisen parameter cancel 3% of what the rest adds.", "Zero-point motion changes the static crystal's volume by +0.40%, and warming to 300 K by a further +0.86%, which makes 32.15 Å³ per atom. That takes the bulk modulus from the static crystal's 46.5 GPa to 44.3. The heat capacity at 300 K is 24.0 J/(K·mol of atoms) at constant volume, and 24.4 at constant pressure.", "The calculated modes' frequencies follow, in cm⁻¹ at the volume of 0 K, with each one's Grüneisen parameter under an even pressure in brackets. At q = (1/4, 1/4, 1/4), which stands for 12.5% of the zone: 2 × 54 (2.10), 87 (1.09), 2 × 155 (2.10), 239 (1.07). At q = (1/2, 0, 0), which stands for 12.5% of the zone: 2 × 46 (−0.75), 98 (2.29), 2 × 151 (2.33), 216 (0.95). At q = (3/4, 1/4, 1/4), which stands for 37.5% of the zone: 70 (1.11), 83 (1.43), 110 (0.90), 159 (2.06), 166 (1.88), 199 (1.24). At q = (1/2, 1/2, 0), which stands for 25.0% of the zone: 71 (−0.13), 74 (2.35), 114 (1.52), 162 (2.13), 163 (1.85), 215 (1.07). At W, which stands for 12.5% of the zone: 2 × 87 (0.24), 93 (1.67), 2 × 165 (1.90), 180 (1.48). Here q is in the reciprocal axes of the conventional cell.", "In DFT the crystal is stable at the wavevectors that were calculated, near the volume that zero-point motion gives it, and hasn't been tested elsewhere. It is stable throughout the zone in the learned potentials PET-OMAD, PET-MAD and PET-OMat, on structures that the potentials relaxed and DFT didn't. Left out are defects, melting and other changes of phase, and any anharmonicity beyond the modes' shift with strain."], "on_the_method": {"caveats": ["The wavevectors were chosen by the learned potentials PET-OMAD and PET-MAD, which give 14.5 and 12.2 × 10⁻⁶/K for the mean coefficient, on structures that the potentials relaxed and DFT didn't. In our tests such a set typically missed a denser one's mean coefficient by 1%, and one time in ten by 4%.", "For the upper half (176 cm⁻¹, 94% on S) those are 1.75 and 7.8. In our test, a finer set of wavevectors typically moved such a parameter by under 0.1, but by up to 0.4, and a frequency by up to 6%."]}}, "run_times": {"this_calculation": ["PBEsol single point, 20 runs: from 1 s (2 atoms, 5×5×5 k-mesh) to 26 s (8 atoms, 100 k-points) on 4 vCPUs (Intel Xeon), summing to 3.5 min.", "PBEsol relaxation (2 atoms, 5×5×5 k-mesh, 4 steps): 2 s on 4 vCPUs (Intel Xeon).", "The learned potential PET-OMAD, relaxation, and quasi-harmonic phonons in supercells (2-atom unit cell): 31 s on 4 vCPUs (AMD EPYC).", "The learned potential PET-MAD, relaxation, and quasi-harmonic phonons in supercells (2-atom unit cell): 32 s on 4 vCPUs (AMD EPYC).", "The learned potential PET-OMat, relaxation, and quasi-harmonic phonons in supercells (2-atom unit cell): 27 s on 4 vCPUs (AMD EPYC).", "Together these used 20 vCPU-minutes."]}}